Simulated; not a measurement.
{"material": "amorphous SiO₂/largely crystalline HfO₂ with an oxide layer of 75% Sn and 25% Sr", "family": "dipole layers between amorphous silica and largely crystalline hafnia", "design": {"dopant": "Sr", "codopant": "Sn", "share": 75}, "added_cations_1e14_per_cm2": {"Sn": 5.44, "Sr": 1.81}, "method": "Learned potentials made this structure. NEP89 quenched the two films, and PET-MAD relaxed them, and then, with every mass set to 25 u, melted the middle of the stack at 5000 K, held it at 3200 K for 4.5 ps, cooled it to 1400 K in 9 ps and then to 100 K, and relaxed it. r²SCAN at 500 eV (PAW, Γ point, dipole correction) then relaxed it for up to 12 steps, towards 0.12 eV/Å. Atoms tagged 0 stayed where the potentials put them, and those tagged 2 moved as one body. The undoped stacks' and crystalline oxides' values were calculated beforehand in the DFT code, with the same PAW files. A threshold shift is the vacuum step of a blank, which is the same stack with a layer of HfO₂, less this stack's.", "check_against_measurements": "This method missed its check: for six elements, differences between mean shifts were 0.32 V off, where 0.25 was allowed and predicting no change gives 0.44. That supports a large change's direction, and not its size. The other quantities are unchecked. No measured shift was compared for Sn. Measured with Sr alone, in other stacks: the most negative of five caps of unknown dose (Kirsch et al., Applied Physics Letters, 2008), whose shifts were 0.25 to 0.6 V in size (Sivasubramani et al., VLSI Symposium 2007).", "limits": "There is no silicon channel, gate metal or fixed charge, and the layer was put at the interface by hand. The potentials have no explicit long-range electrostatics. PET-MAD's energies favour large dipoles more than r²SCAN's do, so it probably exaggerates differences between layers. The slab's free faces can set its gap. The melt's height is fixed by an assumed volume for each oxide, which the added thickness mostly repeats.", "note": "This is one small glass. Its step scatters from glass to glass by 0.6 to 1.2 V, depending on the layer, so only the mean of many is a prediction. A state's shares are as the DFT code divides it among the atoms, and another division would give other shares.", "zero_of_the_shifts": "The blank only adds HfO₂ to HfO₂, which should shift nothing, yet its vacuum step lies 0.26 ± 0.05 V from that of the stack with no layer, for an unknown cause. So the zero of these shifts is unsure by about that much, and those from the blank were mostly more negative than the measured ones.", "threshold_shift_of_all_cells_V": {"mean": -0.288, "standard_error": 0.073, "cells": 123, "mean_from_the_stack_with_no_layer": -0.022}, "left_out_of_the_mean_because": "the gap was under 0.2 eV", "r2SCAN": {"vacuum_step_hafnia_less_silica_eV": -0.116, "slab_gap_eV": 0.188, "highest_filled_state_shares": {"Si": 0.0, "O": 0.95, "Hf": 0.05, "Sr": 0.0, "Sn": 0.0}, "lowest_empty_state_shares": {"Si": 0.03, "O": 0.52, "Hf": 0.0, "Sr": 0.0, "Sn": 0.44}, "threshold_shift_V": -1.725, "largest_force_left_eV_per_angstrom": 0.344, "dopants": {"Sn": {"effective_coordination_number": 4.79, "oxygen_bond_angstrom": 2.034, "share_of_its_oxygens_on_Si": 0.56, "share_of_its_oxygens_on_Hf": 0.44}, "Sr": {"effective_coordination_number": 5.84, "oxygen_bond_angstrom": 2.588, "share_of_its_oxygens_on_Si": 0.67, "share_of_its_oxygens_on_Hf": 0.5}}, "Si_O_Si_bridges": 38, "oxygens_on_one_Si": 21, "O_O_bonds": 0}, "structure_from_the_learned_potentials": {"cell_angstrom": [10.5, 10.5, 29.0], "elements": "Si O O O O Si Si O O O Si O Si O O Si Si O Si Si O O O O O O O Si O O Si O O O O O O O Si O Si Si O O Si O Si O O O O Si O O O O Si O O O Si O O Si O O Si O O Si Si Si O O O O Hf O O Hf Hf O O O O O Hf O O O O O Hf O O O Hf O O O O O O Hf O O Hf Hf Hf O O O O O Hf O O Hf Hf Hf O O Hf O O Hf O O O O Hf Hf O O Hf O Hf O Hf Hf O Hf Hf O Sr O O O O O O O O O Sn O Sn O O Sn O Sn Sr O Sn Sn", "tags": "1111101001001000110101010100110100111100100110101001001000011110010110111121112112111211121211222122111121221212211111122222212121221122221222221111111111111111111111", "positions_angstrom": [[9.027, 1.663, 12.253], [6.145, 9.342, 12.513], [4.794, 0.364, 11.235], [8.838, 0.022, 12.581], [3.6, 5.637, 13.004], [1.683, 9.349, 5.799], [10.249, 5.8, 9.564], [3.358, 4.165, 8.395], [4.925, 0.256, 5.557], [9.303, 6.25, 10.836], [9.61, 0.079, 5.984], [5.833, 0.377, 8.024], [4.396, 2.391, 13.921], [0.012, 7.313, 8.676], [5.95, 8.423, 5.228], [5.747, 9.278, 8.294], [8.713, 3.064, 9.615], [3.661, 6.171, 10.056], [7.364, 8.308, 6.072], [3.633, 1.45, 11.257], [2.105, 6.207, 7.643], [3.973, 2.612, 12.347], [8.967, 1.576, 5.806], [10.05, 2.434, 13.131], [4.511, 8.769, 7.348], [5.606, 8.902, 9.826], [7.072, 8.589, 7.655], [4.584, 9.181, 5.754], [9.23, 1.916, 10.645], [4.897, 4.094, 17.595], [1.116, 0.447, 8.104], [3.056, 2.5, 14.857], [8.209, 4.13, 6.496], [3.106, 8.949, 5.076], [0.103, 5.812, 13.12], [4.954, 7.517, 11.836], [7.91, 5.406, 12.919], [4.271, 7.92, 16.426], [8.014, 2.541, 6.728], [8.266, 6.064, 8.396], [9.254, 6.307, 12.54], [0.682, 6.831, 7.271], [0.907, 7.991, 6.193], [2.195, 0.834, 11.706], [9.888, 9.261, 12.869], [1.533, 2.036, 8.089], [3.321, 4.4, 17.344], [8.243, 2.182, 8.3], [1.304, 5.381, 9.885], [2.145, 10.183, 7.111], [6.48, 2.259, 6.32], [1.83, 9.887, 11.032], [10.131, 0.107, 7.541], [10.202, 5.732, 6.615], [7.408, 2.03, 12.57], [7.892, 6.78, 5.902], [8.597, 5.654, 6.846], [3.987, 2.076, 7.129], [8.492, 9.428, 5.664], [9.79, 4.214, 9.197], [4.277, 6.094, 11.595], [0.542, 9.214, 11.736], [7.521, 3.916, 10.379], [5.31, 1.259, 6.761], [0.48, 10.253, 5.105], [3.532, 2.07, 9.776], [3.064, 2.584, 8.328], [1.333, 10.257, 9.53], [0.054, 9.561, 14.293], [2.675, 5.5, 8.962], [4.906, 9.16, 11.348], [9.485, 6.136, 16.629], [7.296, 0.053, 20.316], [3.259, 7.883, 19.552], [1.985, 9.358, 22.11], [3.072, 5.025, 15.88], [9.015, 2.018, 19.795], [5.585, 3.549, 14.068], [8.984, 9.358, 22.108], [5.603, 1.033, 19.66], [1.476, 6.841, 19.347], [3.735, 9.032, 23.923], [2.421, 10.003, 15.927], [2.245, 5.191, 18.335], [10.172, 7.867, 19.637], [1.981, 1.386, 21.908], [0.354, 3.836, 17.835], [10.387, 5.971, 18.004], [4.195, 2.665, 19.818], [5.484, 4.107, 22.109], [0.588, 2.56, 19.472], [8.985, 4.11, 22.112], [5.535, 4.274, 19.526], [5.853, 1.036, 17.709], [3.734, 1.339, 23.863], [0.233, 6.591, 23.873], [3.736, 10.471, 22.392], [7.512, 7.788, 19.971], [7.234, 6.59, 23.868], [1.985, 4.11, 22.107], [5.36, 8.946, 18.512], [7.193, 5.215, 20.326], [1.63, 8.036, 17.599], [8.871, 6.157, 19.624], [0.237, 3.78, 23.922], [10.294, 0.147, 20.279], [5.484, 7.886, 23.499], [0.233, 10.473, 22.393], [5.322, 7.415, 19.924], [7.233, 3.78, 23.924], [2.531, 0.492, 18.175], [0.233, 9.034, 23.922], [8.982, 1.386, 21.912], [6.891, 2.628, 19.804], [6.328, 7.677, 16.878], [9.038, 3.788, 18.716], [4.151, 5.45, 20.33], [2.442, 1.712, 19.757], [8.82, 9.366, 19.5], [8.984, 7.886, 23.499], [8.985, 6.638, 21.914], [3.736, 6.59, 23.871], [5.484, 2.635, 23.498], [5.482, 1.385, 21.912], [0.234, 1.34, 23.865], [3.372, 9.076, 17.823], [7.232, 9.031, 23.923], [0.2, 5.433, 20.338], [5.482, 6.633, 21.915], [8.799, 0.818, 18.252], [8.984, 2.635, 23.498], [1.983, 7.887, 23.502], [5.925, 6.285, 15.39], [6.645, 9.327, 15.511], [0.235, 5.225, 22.399], [5.485, 9.357, 22.106], [3.735, 5.224, 22.397], [7.235, 1.339, 23.869], [1.115, 8.44, 15.53], [7.235, 5.222, 22.397], [1.983, 6.638, 21.918], [1.984, 2.635, 23.494], [7.236, 10.473, 22.395], [3.734, 3.781, 23.922], [7.067, 4.043, 16.012], [3.786, 0.172, 20.314], [2.566, 2.955, 17.648], [0.461, 2.412, 16.369], [7.682, 1.308, 15.207], [9.935, 7.36, 15.758], [5.703, 6.315, 18.409], [2.33, 7.452, 14.494], [3.176, 9.006, 11.114], [4.967, 0.941, 14.232], [7.443, 0.219, 16.83], [5.419, 4.946, 11.306], [6.716, 3.901, 12.332], [8.981, 7.912, 12.8], [9.695, 4.637, 16.049], [7.09, 6.272, 10.06], [7.999, 6.274, 17.314], [4.004, 6.49, 14.832], [0.994, 3.968, 14.09], [8.005, 8.971, 17.654], [2.152, 1.408, 16.32], [6.712, 0.123, 13.832]]}, "structure_after_r2SCAN": {"cell_angstrom": [10.5, 10.5, 29.0], "elements": "Si O O O O Si Si O O O Si O Si O O Si Si O Si Si O O O O O O O Si O O Si O O O O O O O Si O Si Si O O Si O Si O O O O Si O O O O Si O O O Si O O Si O O Si O O Si Si Si O O O O Hf O O Hf Hf O O O O O Hf O O O O O Hf O O O Hf O O O O O O Hf O O Hf Hf Hf O O O O O Hf O O Hf Hf Hf O O Hf O O Hf O O O O Hf Hf O O Hf O Hf O Hf Hf O Hf Hf O Sr O O O O O O O O O Sn O Sn O O Sn O Sn Sr O Sn Sn", "tags": "1111101001001000110101010100110100111100100110101001001000011110010110111121112112111211121211222122111121221212211111122222212121221122221222221111111111111111111111", "positions_angstrom": [[9.105, 1.725, 12.197], [6.344, 9.383, 12.336], [4.992, 0.354, 10.989], [9.006, 0.096, 12.544], [3.86, 5.451, 12.795], [1.683, 9.349, 5.799], [10.352, 5.843, 9.572], [3.358, 4.165, 8.395], [4.925, 0.256, 5.557], [9.293, 6.432, 10.712], [9.61, 0.079, 5.984], [5.833, 0.377, 8.024], [4.556, 2.35, 13.848], [0.012, 7.313, 8.676], [5.95, 8.423, 5.228], [5.747, 9.278, 8.294], [8.839, 3.01, 9.572], [3.686, 6.254, 9.968], [7.364, 8.308, 6.072], [3.866, 1.448, 11.172], [2.105, 6.207, 7.643], [4.432, 2.626, 12.185], [8.967, 1.576, 5.806], [10.022, 2.633, 13.036], [4.511, 8.769, 7.348], [5.724, 8.732, 9.791], [7.072, 8.589, 7.655], [4.584, 9.181, 5.754], [9.402, 1.905, 10.579], [5.128, 4.083, 17.373], [1.116, 0.447, 8.104], [3.132, 2.435, 14.582], [8.209, 4.13, 6.496], [3.106, 8.949, 5.076], [0.041, 5.716, 12.899], [5.024, 7.55, 11.868], [7.776, 5.598, 12.384], [4.51, 7.875, 16.207], [8.014, 2.541, 6.728], [8.266, 6.064, 8.396], [9.268, 6.436, 12.463], [0.682, 6.831, 7.271], [0.907, 7.991, 6.193], [2.451, 0.868, 11.734], [10.06, 9.356, 12.883], [1.533, 2.036, 8.089], [3.555, 4.348, 17.112], [8.243, 2.182, 8.3], [1.357, 5.404, 9.948], [2.145, 10.183, 7.111], [6.48, 2.259, 6.32], [1.986, 9.947, 11.027], [10.131, 0.107, 7.541], [10.202, 5.732, 6.615], [7.454, 2.027, 12.38], [7.892, 6.78, 5.902], [8.597, 5.654, 6.846], [3.987, 2.076, 7.129], [8.492, 9.428, 5.664], [9.815, 4.281, 9.215], [4.348, 6.186, 11.462], [0.723, 9.262, 11.761], [7.579, 3.812, 10.319], [5.31, 1.259, 6.761], [0.48, 10.253, 5.105], [3.598, 2.115, 9.749], [3.064, 2.584, 8.328], [1.384, 10.332, 9.558], [0.227, 9.642, 14.294], [2.675, 5.5, 8.962], [5.055, 9.17, 11.284], [9.738, 6.132, 16.367], [7.574, 0.08, 20.024], [3.537, 7.882, 19.293], [2.249, 9.362, 21.827], [3.3, 4.951, 15.632], [9.252, 2.018, 19.545], [5.726, 3.537, 14.086], [9.247, 9.362, 21.826], [5.855, 1.04, 19.416], [1.756, 6.83, 19.115], [3.999, 9.036, 23.64], [2.732, 9.992, 15.655], [2.482, 5.156, 18.075], [10.469, 7.871, 19.383], [2.244, 1.39, 21.626], [0.588, 3.852, 17.646], [10.627, 5.984, 17.741], [4.422, 2.654, 19.572], [5.748, 4.111, 21.826], [0.822, 2.587, 19.244], [9.249, 4.114, 21.829], [5.76, 4.266, 19.318], [6.067, 1.028, 17.444], [3.997, 1.343, 23.58], [0.497, 6.596, 23.59], [3.999, 10.475, 22.109], [7.795, 7.799, 19.698], [7.498, 6.594, 23.585], [2.249, 4.114, 21.824], [5.652, 8.926, 18.236], [7.436, 5.239, 20.045], [1.92, 8.012, 17.329], [9.136, 6.177, 19.406], [0.5, 3.784, 23.639], [10.571, 0.165, 19.994], [5.748, 7.89, 23.216], [0.497, 10.477, 22.11], [5.597, 7.402, 19.67], [7.496, 3.784, 23.641], [2.622, 0.434, 17.945], [0.497, 9.038, 23.639], [9.246, 1.39, 21.629], [7.133, 2.643, 19.499], [6.597, 7.635, 16.652], [9.246, 3.782, 18.418], [4.376, 5.47, 20.051], [2.664, 1.695, 19.514], [9.121, 9.37, 19.252], [9.247, 7.89, 23.216], [9.249, 6.642, 21.632], [3.999, 6.594, 23.588], [5.747, 2.639, 23.215], [5.745, 1.389, 21.629], [0.497, 1.344, 23.582], [3.655, 9.098, 17.63], [7.496, 9.036, 23.64], [0.474, 5.406, 20.045], [5.746, 6.637, 21.632], [9.074, 0.83, 17.98], [9.248, 2.639, 23.215], [2.247, 7.891, 23.219], [6.176, 6.247, 15.119], [6.882, 9.304, 15.301], [0.498, 5.229, 22.116], [5.749, 9.361, 21.824], [3.999, 5.228, 22.114], [7.498, 1.343, 23.586], [1.432, 8.395, 15.344], [7.498, 5.226, 22.114], [2.246, 6.642, 21.635], [2.248, 2.639, 23.212], [7.499, 10.477, 22.112], [3.998, 3.785, 23.639], [7.395, 3.896, 16.107], [4.042, 0.145, 19.989], [2.818, 2.896, 17.392], [0.653, 2.424, 16.148], [7.854, 1.314, 15.025], [10.262, 7.294, 15.449], [5.975, 6.298, 18.153], [2.58, 7.386, 14.2], [3.319, 9.046, 11.037], [5.105, 0.889, 14.096], [7.681, 0.189, 16.649], [5.639, 5.153, 10.98], [6.598, 3.819, 12.315], [9.11, 8.014, 12.78], [9.918, 4.628, 15.8], [7.384, 5.834, 10.165], [8.24, 6.272, 16.99], [4.243, 6.453, 14.683], [1.115, 4.003, 14.033], [8.31, 8.942, 17.391], [2.282, 1.348, 16.122], [6.87, 0.093, 13.728]]}, "run_times": ["melt and quench of 2 cells with the learned potential PET-MAD, 64 runs (166 atoms): 2,169 to 5,450 s each on 4 vCPUs (AMD EPYC, Intel Xeon).", "r²SCAN relaxation, 127 runs (166 atoms): 110 to 1,096 s each on 16 vCPUs (AMD EPYC, Intel Xeon).", "HSE06 single point, 4 runs (166 atoms): 696 to 1,161 s each on 16 vCPUs (Intel Xeon)."]}